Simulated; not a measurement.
{"formula": "GdCrO3", "space_group": "Pnma", "property": "dielectric response", "method": {"name": "r²SCAN+U (U = 1 eV on Cr) finite displacements for the vibrations and the Born charges, by forces and Berry phases, and HSE06 perturbation theory for the electronic permittivity, at 0 K, in its magnetic order and averaged over that order's domains", "program": "dft", "known_error": "In our tests of this method on magnetic insulators in which HSE06 gave a value, most of them with a U, the electronic permittivity was typically 5% from the measured one (12 crystals, whose mean errors reached 10%), and the static one typically 7% (15, many measured at room temperature, whose mean errors reached 21%)."}, "notes": ["Perturbation theory here doesn't take r²SCAN with spin, so the electronic permittivity is HSE06's, on the same structure.", "The indices and the reflectance, at normal incidence, hold well below the gap and above the vibrations, and the polarisability is by Clausius and Mossotti's relation. A single permittivity is a mean over directions, and the single index and the reflectance follow from the mean electronic permittivity. The principal indices are listed lowest first, and the birefringence is their spread.", "Tensors have x along a and y in the plane of a and b, and a Born tensor is that of the atom at its site's listed position, with a row for each direction of the field. An element's sites are numbered in the structure's order.", "The listed frequencies are harmonic, at Γ and transverse, with each degenerate set given once. Stability away from Γ wasn't calculated.", "The remaining notes are on the crystal's structure and ground state.", "In our tests on oxides, the gap in r²SCAN with a U missed measured ones by 0.5 eV on average, and was about as often too wide as too narrow.", "r²SCAN+U can choose the wrong magnetic order, or give one to a crystal that really has none."], "caution": "The crystal's structure or ground state is in some doubt; see the notes after the results.", "values": {"static_permittivity": 17.0, "electronic_permittivity": 4.75, "ionic_permittivity": 12.2, "refractive_index": 2.18, "principal_refractive_indices": [2.165, 2.183, 2.193], "birefringence": 0.028, "reflectance_below_the_gap": 0.138, "electronic_polarisability_Å3_per_formula_unit": 7.42, "static_permittivity_tensor": [[16.0, 0, 0], [0, 17.1, 0], [0, 0, 17.8]], "electronic_permittivity_tensor": [[4.81, 0, 0], [0, 4.69, 0], [0, 0, 4.76]], "born_charges_e": [{"site": "Gd", "mean": 4.06, "tensor": [[4.11, 0, 0.15], [0, 3.87, 0], [0.27, 0, 4.21]]}, {"site": "Cr", "mean": 3.41, "tensor": [[3.48, -0.11, -0.02], [-0.12, 3.41, -0.11], [0.21, 0.21, 3.33]]}, {"site": "O1", "mean": -2.5, "tensor": [[-1.94, 0, -0.34], [0, -3.27, 0], [-0.33, 0, -2.3]]}, {"site": "O2", "mean": -2.49, "tensor": [[-2.83, 0.16, 0.6], [0.15, -2.01, -0.06], [0.59, -0.11, -2.62]]}], "infrared_active_frequencies_cm-1": [122, 132, 174, 179, 201, 202, 283, 317, 318, 330, 353, 364, 365, 372, 393, 411, 434, 449, 467, 496, 522, 534, 555, 556, 557], "permittivity_that_each_adds": [0.15, 0.04, 2.33, 2.3, 1.33, 0.02, 0.07, 0.08, 0.04, 0.33, 0.51, 0.02, 0.0, 0.14, 1.4, 0.15, 0.77, 1.03, 0.23, 0.0, 0.0, 0.45, 0.06, 0.51, 0.28], "other_optical_frequencies_cm-1": [91, 108, 108, 132, 139, 157, 158, 187, 238, 251, 257, 287, 304, 321, 324, 368, 370, 386, 387, 416, 462, 469, 469, 526, 533, 550, 556, 561, 567, 672, 684, 706], "highest_polar_longitudinal_frequency_cm-1": 713}, "measured": ["Measured: static permittivity 27.1 (polycrystal, impedance spectroscopy)."], "structure": {"cell": {"a": 5.536, "b": 7.611, "c": 5.311}, "sites": [["Gd", "4c", 0.0607, 0.25, 0.4848], ["Cr", "4a", 0, 0, 0], ["O", "4c", 0.4705, 0.25, 0.597], ["O", "8d", 0.2019, 0.5503, 0.6986]], "relaxed_in": "r²SCAN+U (U = 1 eV on Cr)", "starting_structure": "a measured one from the Crystallography Open Database"}, "ground_state": {"method": "r²SCAN+U", "program": "dft", "energy_above_hull_meV_per_atom": 0, "magnetic_order": "antiferromagnetic", "kind_of_order_is_decided_in_this_method": false}, "notes_on_the_results": {"notes": ["Of the 12.2 that the ions add to the mean permittivity, 2.33 comes from the vibration at 174 cm⁻¹ (kinetic energy 39% O, 34% Gd and 27% Cr), 2.30 from that at 179 cm⁻¹ (36% Gd, 32% O and 31% Cr) and 1.40 from that at 393 cm⁻¹ (57% O and 43% Cr). The lowest vibration that adds 0.1 or more is at 122 cm⁻¹ (87% Gd), and adds 0.15. The polar vibrations' mean frequency, weighted by what each adds and taken over inverse squares, is 231 cm⁻¹.", "The lowest optical vibration's kinetic energy is 90% Gd, and the highest one's 100% O.", "The structure's symmetry forbids piezoelectricity.", "For comparison, the crystal was relaxed again and calculated wholly in PBEsol, with a U of 2.8 eV on Cr. Its volume there is 1.5% smaller. Its gap on the k-mesh is then 2.52 eV. That gives a mean electronic permittivity of 5.87 and a static one of 18.3, with the lowest vibration at 88 cm⁻¹. That relaxation, and any run in PBEsol with phonons or Berry phases, count in this record's times, but not in its values.", "The remaining notes are on the crystal's structure and ground state.", "The magnetic order is undecided, since the lowest states are too close to rank with confidence."]}, "run_times": {"this_property": ["r²SCAN+U finite-difference Γ-point phonons with their ground state (20 atoms, 72 k-points, spin-polarised): 24 min on 16 vCPUs (Intel Xeon).", "r²SCAN+U single point with Berry-phase polarisation, 31 runs (20 atoms, 144 k-points, spin-polarised): 31 s to 2.3 min each on 16 vCPUs, summing to 34 min.", "HSE06 single point (20 atoms, 24 k-points, spin-polarised): 71 s on 16 vCPUs (Intel Xeon).", "HSE06 DFPT permittivity and Born charges with their ground state (20 atoms, 24 k-points, further k-points of its own for the field's response, spin-polarised): 7.5 min on 32 vCPUs (AMD EPYC).", "PBEsol+U single point (20 atoms, 36 k-points, spin-polarised): 27 s on 4 vCPUs (AMD EPYC).", "PBEsol+U single point (20 atoms, 200 k-points, spin-polarised): 37 s on 16 vCPUs (AMD EPYC).", "PBEsol+U relaxation (20 atoms, 36 k-points, spin-polarised, 6 steps): 21 s on 16 vCPUs (AMD EPYC).", "PBEsol+U single point with band energies, 4 runs (20 atoms, 200 k-points, spin-polarised): from 33 s (bands at 15 k-points) to 45 s (bands at 62 k-points) on 16 vCPUs (AMD EPYC), summing to 2.7 min.", "PBEsol+U DFPT Γ-point phonons, permittivity and Born charges with their ground state (20 atoms, 72 k-points, further k-points of its own for the field's response, spin-polarised): 2.9 min on 16 vCPUs (AMD EPYC).", "Together these used 22 vCPU-hours."]}}